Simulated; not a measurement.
{"formula": "MgCu2", "space_group": "Fd-3m", "property": "sound speeds, the Debye temperature, and rough estimates of the thermal conductivity", "method": {"name": "Christoffel's equation for sound, starting from the crystal as relaxed in MS2", "program": "VASP 6.6.1", "run_in": "MS2", "by_quantity": ["Debye temperature, longitudinal speed of sound, transverse speed of sound: MS2, from the elastic constants"], "in_general": "The elastic constants, from strained cells in the ground state's own method, give the speeds and the Debye temperature. Cahill's model gives the conductivity of a glass, and Slack's formula a rough one for the crystal, with no scattering calculated and the anharmonicity guessed from Poisson's ratio. In our test on 51 measured crystals, with r²SCAN's elastic constants, Slack's was typically off by a factor of 2.6, either way. The ground state's own program gives the stresses. Our own scripts fit the elastic constants to them, and apply the published formulas.", "as_run": ["The strained cells have a Gaussian smearing of 0.1 eV, on a k-mesh whose supercell is about 100 Å across."]}, "structure": {"origin_choice": 2, "cell": {"a": 6.943}, "sites": [["Mg", "8a", 0.125, 0.125, 0.125], ["Cu", "16d", 0.5, 0.5, 0.5]], "relaxed_in": "MS2", "starting_structure": "a measured one from the Crystallography Open Database"}, "values": {"longitudinal_sound_speed_of_a_polycrystal_in_km/s": 5.18, "shear_sound_speed_of_a_polycrystal_in_km/s": 2.69, "Debye_mean_of_the_sound_speeds_in_km/s": 3.0, "highest_sound_speed_in_any_direction_in_km/s": 5.35, "lowest_sound_speed_in_any_direction_in_km/s": 2.36, "acoustic_impedance_of_a_polycrystal_in_MRayl": 31.1, "Debye_temperature_from_the_elastic_constants_in_K": 371, "least_lattice_thermal_conductivity_at_300_K_by_Cahill's_model_in_W/(m_K)": 0.91, "lattice_thermal_conductivity_at_300_K_by_Slack's_formula_in_W/(m_K)": null}, "notes_on_the_results": {"notes": ["Sound, from the elastic constants by VASP's MS2: in a polycrystal 5.18 km/s lengthwise and 2.69 in shear, from a bulk modulus of 103 GPa, a shear modulus of 43.4 GPa and a density of 6.01 g/cm³. Its acoustic impedance is 31.1 MRayl.", "The three waves' speeds in km/s are 4.96, 2.93 and 2.93 along a. Over all directions they range from 2.36 to 5.35.", "Debye temperature: 371 K, from a mean speed of 3.00 km/s, which is over the single crystal's directions and weights the slowest waves most.", "Cahill's model gives 0.91 W/(m K) at 300 K for the conductivity that its lattice would have as a glass, which is roughly the least that it could have.", "In MS2 it is a metal, whose electrons carry and scatter heat, so Slack's estimate is left out.", "The strained cells have a Gaussian smearing of 0.1 eV, on a k-mesh whose supercell is about 100 Å across. A Gaussian smearing of 0.1 eV, as here, can hide a softness that comes from flat bands at the Fermi level, and this calculation tests neither that width nor its k-mesh."]}, "run_times": {"this_calculation": ["The learned potential PET-OMat, finite-difference Hessian to precondition DFT's relaxation, 2 runs (6 atoms): 15 s each on 4 vCPUs (AMD EPYC).", "VASP, MS2 relaxation in a fixed cell for the elastic constants, 2 runs (6 atoms, 21×21×21 k-mesh, 2 steps): 11 to 16 min each on 32 vCPUs (AMD EPYC).", "Together these used 14 vCPU-hours."]}}